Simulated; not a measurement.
{"formula": "ErPd2Si", "space_group": "Pnma", "property": "Bader charges", "method": {"name": "r²SCAN, with Bader's analysis of the density", "program": "our DFT code", "known_error": "In our tests on ten compounds of lanthanides with 4f in the core, our DFT code's charge on the lanthanide was 0.03 to 0.08 e higher than VASP's, and no other element's differed by more."}, "notes": ["A Bader charge is not an oxidation state: in a salt it's usually smaller, and in an alloy it also counts how the atoms share the space.", "Our own script averages the atoms' charges, and gives any maximum of the density on a bond between two like atoms of a non-metal or metalloid to those atoms.", "Electrons between the atoms, as in an electride, count as an atom's unless the density has a maximum there.", "The remaining notes are on the crystal's structure and ground state.", "Er is calculated as trivalent, with its 4f electrons held in the core, so their moment and levels are left out. Its PAW file is pslibrary's, regenerated with an added f projector that was set by agreement with VASP."], "values": {"mean_charges_e": {"Er": 1.69, "Pd": -0.88, "Si": 0.07}, "mean_basin_volumes_Å3": {"Er": 15.1, "Pd": 19.6, "Si": 14.3}}, "structure": {"cell": {"a": 7.237, "b": 6.927, "c": 5.474}, "sites": [["Er", "4c", 0.0277, 0.25, 0.1427], ["Pd", "8d", 0.1785, 0.0515, 0.593], ["Si", "4c", 0.3778, 0.25, 0.858]], "relaxed_in": "r²SCAN", "starting_structure": "a calculated one from the Materials Project"}, "ground_state": {"method": "r²SCAN", "program": "our DFT code", "energy_above_hull_meV_per_atom": 0, "magnetic_order_without_4f_moments": "none"}, "run_times": {"this_property": ["Our DFT code, r²SCAN single point with Bader charges (16 atoms, 336 k-points): 23 s on 16 vCPUs (AMD EPYC)."]}}